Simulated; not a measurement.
{"formula": "MgCdTe2", "space_group": "Pmn2_1", "property": "lattice thermal conductivity", "of": {"temperature_K": 600}, "method": {"name": "the phonons' Boltzmann equation with three-phonon, four-phonon and isotope scattering, and wave-like tunnelling between branches, on forces from r²SCAN+rVV10", "program": "The DFT code, phono3py 4.13 and FourPhonon 1.3, with our own scripts for the force constants", "known_error": "In our tests near 300 K, some in PBEsol, crystals that were too anharmonic for this method or had imaginary modes came out at 0.3 to 4 times the measured value."}, "notes": ["Mg and Cd are ordered here on sites with like surroundings, over which a real sample may mix them at random. The conductivity is the ordered model's. Scattering by disorder is left out, so the disordered alloy's may be several times lower, above all where it mixes unlike masses.", "An element's sites are numbered in the order in which the structure lists them.", "Wavevectors q are in the reciprocal axes of the conventional cell.", "The values leave out spin–orbit coupling.", "The remaining notes are on the crystal's structure and ground state.", "The gap in r²SCAN+rVV10 is typically 20 to 30% too narrow, by our tests.", "With spin–orbit coupling a gap in r²SCAN+rVV10 is usually too narrow, so it needn't be nearer the real one than the gap without."], "caution": "Some of these results are doubtful; see the notes after them.", "structure": {"cell": {"a": 4.587, "b": 7.908, "c": 7.498}, "sites": [["Mg", "2a", 0, 0.0815, 0], ["Cd", "2a", 0, 0.4142, 0.4996], ["Te", "2a", 0, 0.0777, 0.372], ["Te", "2a", 0, 0.4134, 0.8768]], "relaxed_in": "r²SCAN+rVV10", "starting_structure": "a calculated one from the Alexandria database"}, "values": {"conductivity_W_per_m_K": null}, "ground_state": {"method": "r²SCAN+rVV10", "program": "dft", "energy_above_hull_meV_per_atom": 3, "magnetic_order": "none"}, "notes_on_the_results": {"notes": ["The conductivity isn't settled, since in displacements as large as thermal motion's at 600 K the cubic forces are 34.3% of the harmonic ones, and we trust force constants of the lattice at rest only up to 30%. Its phonons' widths are on average 4.2% of their frequencies. The fitted force constants give no imaginary phonon.", "The solution itself came to 1.75 W/(m K), as a mean over directions. That and the figures below may be far off, and count as no values. In our tests, crystals that were too anharmonic mostly came out at 0.4 to 0.9 times their measured conductivities, but CuI at 4 times. The force constants were fitted to the forces in 178 randomly displaced supercells, with Born charges found by perturbation theory with r²SCAN.", "By direction, the solution came to 1.91 W/(m K) along a, 1.54 along b and 1.81 along c.", "The heat capacity is 1.20 MJ/(m³ K). In displacements as large as classical thermal motion's, the cubic forces are 34% of the harmonic ones. The strongest bonds set that figure, which says little of a loosely held atom. Over all the modes, most of which carry little heat, the phonons' widths are on average 4.2% of their frequencies, and would be 1.8% without four-phonon scattering. Four-phonon collisions make 35% of the scattering of those that carry the heat.", "Half of the heat is carried by phonons below 24 cm⁻¹, and nine tenths below 67, in a spectrum that reaches 274 and whose widest gap runs from 154 to 235. Half is carried by free paths of over 40 nm, in modes that hold 0.91% of the heat capacity. Half is carried by phonons that are faster than 1.5 km/s, and half by those that live longer than 29 ps. These medians follow whichever modes still carry the heat, so more scattering can raise them.", "By frequency, 39% of the heat is carried below 20 cm⁻¹, and from there, in steps of 10 cm⁻¹, the shares are 22, 11, 7, 7, 5, 3 and 2%, with 4% above 90. By branch, counted from the lowest at each wavevector, the first 6 carry 23, 29, 17, 3, 4 and 4%, and the other 18 together 21%.", "These are the 8 modes with the largest shares of the heat on this mesh of 1,377 wavevectors, each with its number of equivalent wavevectors, its frequency, speed and lifetime, and their joint share: branch 3 at q = (0, 0, 1/9), ×2, 19 cm⁻¹, 3.7 km/s, 76 ps, 2.8%; branch 2 at q = (1/17, 1/9, 1/9), ×8, 14 cm⁻¹, 1.9 km/s, 100 ps, 2.7%; branch 3 at q = (1/17, 0, 0), ×2, 14 cm⁻¹, 3.3 km/s, 110 ps, 2.7%; branch 3 at q = (0, 1/9, 0), ×2, 16 cm⁻¹, 3.4 km/s, 94 ps, 2.7%; branch 2 at q = (0, 1/9, 1/9), ×4, 13 cm⁻¹, 1.9 km/s, 130 ps, 2.0%; branch 3 at q = (0, 1/9, 1/9), ×4, 23 cm⁻¹, 3.2 km/s, 39 ps, 1.8%; branch 3 at q = (1/17, 0, 1/9), ×4, 22 cm⁻¹, 3.2 km/s, 38 ps, 1.7%; branch 2 at q = (1/17, 0, 1/9), ×4, 12 cm⁻¹, 1.9 km/s, 110 ps, 1.6%. The modes nearest Γ also stand for the longer waves that the mesh misses, so their shares, and those of the lowest frequencies, depend on the mesh. The four-phonon rates are sampled at random, so the lifetime and share of a mode that is scattered mostly that way can be far off.", "It would be 67% higher without four-phonon scattering, 1% higher with one isotope of each element, and 1% lower by relaxation times, which treat every collision as resisting the flow. Tunnelling between modes gives 5% of it, or 0.08 W/(m K), which is left out of the shares of the heat above. Our own correction for the longest sound waves, which phono3py's mesh samples poorly, gives 12% of the conductivity. In grains of 100 nm, whose walls scatter every phonon, it is 1.15 W/(m K), or 66% as much. Of the heat in those grains, tunnelling aside, half is carried below 34 cm⁻¹ and nine tenths below 79, and the lowest three branches carry 54%. With the bulk crystal's tunnelling, the conductivity within such a grain is 1.33 W/(m K) along a, 0.99 along b and 1.11 along c. Tunnelling isn't calculated again for the mean values without four-phonon scattering, with one isotope of each element and in grains, but is held at 0.08 W/(m K).", "By the fitted force constants, the lowest optical mode at Γ is 29 cm⁻¹, moving the atoms mostly along a, with 50% of its kinetic energy on Cd and 49% on Te (41% on Te2); and the lowest mode of the waves that double the cell, at q = (0, 1/2, 0), is 23 cm⁻¹, moving the atoms mostly along a, with 50% of its kinetic energy on Cd and 50% on Te (49% on Te2). Under 40 cm⁻¹ the fit can be off by tens of cm⁻¹, and can hide a weak instability.", "At 600 K its phonons are strongly damped. Heat then also shifts their frequencies, which is left out, and can change the value by a third or more.", "A separate calculation of its harmonic spectrum, by frozen waves, found no imaginary mode at its own wavevectors."]}, "run_times": {"this_property": ["Drawing of randomly displaced supercells: 1 s on 4 vCPUs (Intel Xeon).", "r²SCAN+rVV10 single point, 134 runs: from 8 s (32 atoms, 6 k-points) to 26 s (40 atoms, 12 k-points) on 16 vCPUs (AMD EPYC), summing to 31 min.", "r²SCAN+rVV10 single point, 48 runs: from 20 s (24 atoms, 2×2×2 k-mesh) to 31 s (24 atoms, 8 k-points) on 4 vCPUs (AMD EPYC), summing to 20 min.", "r²SCAN DFPT permittivity and Born charges with their ground state (8 atoms, 54 k-points, further k-points of its own for the field's response): 40 s on 16 vCPUs (AMD EPYC).", "phono3py and FourPhonon, phonon Boltzmann transport with three-phonon scattering and randomly sampled four-phonon processes, after a fit of force constants to given forces (8 atoms, 1,377 three-phonon q-points): 4.5 min on 16 vCPUs (AMD EPYC).", "Together these used 11 vCPU-hours."]}}